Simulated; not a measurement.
{"formula": "YRuGe2", "space_group": "P2_1/m", "property": "orbital make-up of the electronic states", "method": {"name": "r²SCAN, with Löwdin's projections of the states", "program": "our DFT code", "known_error": "In our tests on 61 crystals, our DFT code and VASP agreed within 0.05 eV on a centre and 1 point on a share nine times in ten, but another choice of orbitals often changes a share by 10 to 60% of itself, and typically moves a centre by 0.1 eV, or by 0.3 for an early metal's d and 0.7 for a metal's p."}, "notes": ["Our DFT code projects the states on free atoms' orbitals, made orthogonal by Löwdin's method, and our own script averages over energy, so counts and shares are approximate.", "A shell's centre is the mean energy of the middle 80% of its filled states, over all its element's atoms, and its marks are the means around their 10% and 90% points. Its count includes its share of the bonds, so a formally empty shell has one too.", "Energies are from the Fermi level, and states are counted down to −12 eV, or −17 for Y 4d, Ge 4s and Ge 4p. A shell may have gaps between its marks, so its centre is a mean and needn't be a level. Weight in a distant band can pull a mark far out, and the centre too.", "Densities of states are of both spins, and are converged to about 5%, except beside narrow peaks and in dips. Those at the Fermi level are averaged over about 0.1 eV, so beside a steep edge they take in its tail.", "The rest of the states lies in shells that aren't named, such as most elements' outer s, or in no orbital, as between the atoms. Most metals' empty p shells aren't projected on, so their neighbours' counts and shares take in part of that weight.", "The d shell of Y is wide enough to take in part of the neighbours' states, so its weight in the filled states and at the Fermi level can be too high."], "structure": {"cell": {"a": 4.431, "b": 4.32, "c": 8.279, "beta": 103.26}, "sites": [["Y", "2e", 0.1151, 0.25, 0.2082], ["Ru", "2e", 0.3855, 0.25, 0.6155], ["Ge", "2e", 0.4474, 0.25, 0.91], ["Ge", "2e", 0.8217, 0.25, 0.4981]], "relaxed_in": "r²SCAN", "starting_structure": "a calculated one from the Alexandria database"}, "values": {"filled_shells": {"Y 4d": {"electrons_per_atom": 2.0, "centre_eV": -2.52, "lower_mark_eV": -8.1, "upper_mark_eV": -0.5}, "Ru 4d": {"electrons_per_atom": 7.5, "centre_eV": -2.7, "lower_mark_eV": -5.4, "upper_mark_eV": -1.0}, "Ge 4s": {"electrons_per_atom": 1.3, "centre_eV": -9.27, "lower_mark_eV": -11.2, "upper_mark_eV": -4.7}, "Ge 4p": {"electrons_per_atom": 2.8, "centre_eV": -3.57, "lower_mark_eV": -7.1, "upper_mark_eV": -1.1}}, "states_at_the_fermi_level_per_eV_per_atom": 0.32, "mean_states_per_eV_per_atom_in_ranges_from_the_fermi_level": {"−1.5 to 0 eV": 0.58, "−0.3 to 0 eV": 0.35, "0 to 0.3 eV": 0.27, "0 to 1.5 eV": 0.47}, "shares_at_the_fermi_level_percent": {"Y 4d": 33, "Ge 4p": 29, "Ru 4d": 26, "Ge 4s": 6, "the rest": 6}, "states_at_the_fermi_level_per_eV_per_atom_of_its_element": {"Y 4d": 0.43, "Ru 4d": 0.34, "Ge 4s": 0.037, "Ge 4p": 0.19}}, "ground_state": {"method": "r²SCAN", "program": "our DFT code", "energy_above_hull_meV_per_atom": 55, "magnetic_order": "none"}, "notes_on_the_results": {"notes": ["Within 1.5 eV of the Fermi level the density of states, per eV and atom and averaged over about 0.1 eV, is highest (0.83) at −1.15 eV. Within 1.5 eV of the Fermi level it is lowest (0.26) at +0.20 eV."]}, "run_times": {"this_property": ["Our DFT code, r²SCAN single point with density of states (8 atoms, 320 k-points, 1,800-point k-mesh for the density of states): 24 s on 16 vCPUs (AMD EPYC)."]}}